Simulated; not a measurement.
{"formula": "AlSb", "space_group": "F-43m", "property": "the optical frequencies, with the atoms that move in each", "method": {"name": "lattice dynamics at Γ, starting from the crystal as relaxed in BLYP", "program": "our DFT code", "run_in": "BLYP", "as_run": ["Our DFT code calculated the vibrations at Γ by perturbation theory in BLYP, for the relaxed crystal."], "in_general": "The harmonic frequencies at the zone centre of the primitive cell are calculated in the ground state's own method and magnetic order, for a metal or an insulator. They leave out the longitudinal shift, anharmonicity and the rest of the zone, so they can't show that a crystal is stable. Against 15 or more crystals' measurements, r²SCAN's and HSE06's highest frequency was typically 2 or 3% off, more if soft. Our DFT code gives the force constants, or VASP the forces on displaced atoms, from which our own scripts take them. The scripts impose the crystal's symmetry and the acoustic sum rule, and find the modes."}, "notes": ["Our DFT code calculated the vibrations at Γ by perturbation theory in BLYP, for the relaxed crystal."], "structure": {"cell": {"a": 6.315}, "sites": [["Al", "4a", 0, 0, 0], ["Sb", "4c", 0.25, 0.25, 0.25]], "relaxed_in": "BLYP", "starting_structure": "a measured one from the Crystallography Open Database"}, "values": {"lowest_optical_vibration_at_Γ_in_cm⁻¹": 290, "highest_vibration_at_Γ_without_the_longitudinal_shift_in_cm⁻¹": 290}, "notes_on_the_results": {"notes": ["Optical vibrations at Γ in cm⁻¹: 290 (×3). Its kinetic energy is 82% Al and 18% Sb. In a polar crystal these are the transverse frequencies.", "Each element's frequency in cm⁻¹, if one of its atoms moved in every primitive cell, all in step, with the other atoms held, as a root mean square over sites and directions: Al 262 and Sb 124. The root mean square of all the frequencies at Γ, with the three acoustic ones as zero, is 205 cm⁻¹."]}, "run_times": {"this_calculation": ["Our DFT code, BLYP DFPT Γ-point phonons with their ground state (2 atoms, 7×7×7 k-mesh): 5 s on 4 vCPUs (Intel Xeon)."]}}